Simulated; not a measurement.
{"material": "amorphous Hf₇₄Si₂₆ oxynitride with 11% N", "nominal_atomic_percent": {"Hf": 25.55, "N": 7.2, "O": 58.27, "Si": 8.98}, "how_its_cells_were_made": "The learned potential PET-MAD-S 1.6 cooled 6 melts of about 100 atoms (starting temperature 4100 to 4500 K) at 90 to 280 K/ps, with its pressure corrected to DFT's, to 45% of their starting temperature, and then to 300 K in a few ps. VASP, in r²SCAN+rVV10 without spin, then relaxed each glass's atoms and volume at 0 K. Springs kept the hot anions from pairing. So fast a quench leaves more disorder than a real glass has, and the composition may really crystallise or unmix.", "cell": "Number 2 of 6. One cell's values scatter about the glass's.", "atoms_in_the_cell": {"Hf": 25, "N": 6, "O": 59, "Si": 9}, "structure": {"method": "A learned potential's quench, last relaxed in r²SCAN+rVV10 by our DFT code.", "cubic_cell_side_angstrom": 10.826, "positions_angstrom": {"Hf": [[9.03, 7.33, 3.22], [9.9, 6.2, 10.31], [9.07, 0.85, 6.47], [6.97, 9.02, 5.69], [5.07, 10.06, 2.67], [4.12, 9.64, 7.17], [3.42, 1.94, 3.77], [10.07, 3.78, 4.31], [1.29, 1.0, 0.02], [5.42, 1.72, 6.54], [5.49, 7.02, 3.13], [7.69, 4.79, 1.68], [6.84, 2.84, 9.18], [2.07, 3.77, 1.6], [7.49, 1.45, 3.68], [0.63, 8.39, 6.02], [7.03, 7.83, 0.11], [5.72, 4.52, 4.94], [5.15, 6.44, 7.85], [1.25, 9.12, 9.4], [0.41, 4.07, 7.31], [3.14, 3.44, 9.19], [8.36, 5.55, 7.37], [1.42, 0.83, 7.11], [2.66, 5.27, 5.01]], "N": [[1.89, 8.97, 4.46], [0.99, 0.35, 9.0], [4.45, 6.11, 4.67], [8.43, 6.62, 1.05], [6.47, 5.09, 3.2], [1.35, 6.45, 6.49]], "O": [[7.41, 1.83, 7.53], [8.48, 2.84, 2.28], [5.56, 6.32, 0.94], [4.23, 3.07, 5.36], [6.2, 7.16, 9.27], [1.78, 5.06, 8.82], [9.39, 4.5, 6.1], [7.14, 0.24, 2.07], [2.07, 9.48, 7.35], [5.2, 0.11, 0.55], [3.66, 4.42, 0.6], [3.55, 5.21, 7.08], [7.91, 10.72, 4.91], [6.72, 2.65, 5.14], [6.45, 5.32, 6.66], [1.81, 1.06, 4.7], [5.43, 8.12, 6.76], [5.8, 10.6, 6.42], [3.27, 7.41, 8.41], [10.72, 10.55, 6.16], [10.04, 7.82, 4.81], [7.35, 1.54, 10.54], [10.08, 5.36, 8.46], [9.26, 5.3, 3.28], [1.03, 8.17, 2.02], [0.97, 3.92, 5.31], [0.19, 9.89, 0.21], [4.65, 10.14, 8.96], [6.13, 8.58, 1.77], [0.62, 7.31, 10.25], [3.54, 0.72, 6.7], [2.94, 3.89, 3.4], [9.59, 4.26, 0.44], [0.19, 3.39, 2.44], [7.34, 7.57, 4.18], [7.72, 4.54, 8.92], [3.69, 8.04, 2.57], [9.27, 2.0, 4.68], [8.23, 7.56, 6.92], [2.57, 1.94, 1.83], [3.2, 10.73, 3.02], [1.51, 3.1, 10.54], [0.6, 10.68, 2.65], [2.74, 10.01, 10.75], [8.71, 7.68, 9.43], [10.44, 2.18, 7.2], [5.32, 1.16, 3.59], [1.81, 6.33, 3.55], [7.46, 9.74, 10.53], [6.31, 3.93, 0.31], [10.27, 1.59, 0.63], [10.55, 8.57, 7.96], [2.04, 2.8, 7.66], [8.3, 9.93, 7.49], [3.41, 1.52, 10.04], [5.02, 2.65, 8.31], [4.73, 4.99, 9.36], [9.38, 9.02, 2.2], [5.45, 9.1, 4.3]], "Si": [[4.02, 0.04, 10.24], [2.38, 6.18, 7.78], [0.03, 9.42, 1.75], [2.18, 7.85, 3.15], [5.09, 5.01, 0.13], [8.93, 8.55, 8.05], [1.76, 10.51, 3.79], [6.92, 0.2, 0.46], [9.86, 2.93, 1.33]]}}, "density": {"method": "The volume that VASP's r²SCAN+rVV10 gave after the learned potential's quench.", "known_error": "It was 4% from the measured density (root mean square) in 45 oxide glasses and dense films.", "g_per_cm3": 7.52}, "thermal_conductivity": {"method": "Calculated by the harmonic theory of Allen and Feldman, in r²SCAN+rVV10 without spin, by our plane-wave PAW DFT code. That relaxed the cell's atoms again at its volume, to 0.003 eV/Å, and found its force constants by perturbation theory, at 500 eV and Γ. They were interpolated to 4×4×4 wavevectors, with the long-ranged forces of the Born charges. A mode's diffusivity sums its couplings to the others by the heat flux, and we gave that sum's delta function a Gaussian's standard deviation of 1.2 meV, which is four spacings of the lower half of the modes. The modes have Bose–Einstein statistics, and the structure is frozen at every temperature. Anharmonicity, the long free paths of sound waves, any electrons' heat and a film's interfaces are left out.", "known_error": "It usually reads low, and it failed its check on films. For about 55 bulk oxide glasses at room temperature, it gave a median 0.8 of the measured value, and 0.65 to 1.1 for eight in ten. About a quarter of those were measured as diffusivities, which we multiplied by our own heat capacities. For 19 oxide and nitride films the median was 0.8 too, but that range was 0.5 to 1.6, and it predicted the changes between one laboratory's films no better than assuming none. In–Zn and In–Ga–Zn oxides read 0.45 to 0.75, and no oxide of Hf or Zr could be checked. Other temperatures are nearly unchecked, and the cold values can be much lower still, as Si₃N₄'s was at 100 K.", "at_300_k_w_per_m_k": 0.679, "along_x_y_and_z_at_300_k_w_per_m_k": [0.657, 0.711, 0.669], "by_temperature_w_per_m_k": {"100 K": 0.357, "150 K": 0.476, "200 K": 0.565, "250 K": 0.63, "300 K": 0.679, "400 K": 0.742, "500 K": 0.78, "600 K": 0.803}}, "dielectric_response": {"method": "Perturbation theory in r²SCAN+rVV10 by our DFT code, on a shifted 2×2×2 mesh, with the ions' part from the harmonic modes at Γ. One soft mode can dominate that part in a cell.", "known_error": "These weren't themselves checked against measurements. In 356 oxide cells both constants were a median 2% above those of a method in VASP, whose static constant erred by about 25% against measured oxides. That one was 1.6 to 1.8 times too high for five of nine films with much La or Zr, and only 0.4 to 0.6 of the four highest measured constants, those of Nb₂O₅, SrTa₂O₆, LaLuO₃ and a bismuth borate.", "electronic_dielectric_constant": 3.96, "static_dielectric_constant": 14.6, "mean_born_charges_e": {"Hf": 4.82, "N": -2.85, "O": -2.28, "Si": 3.43}}, "notes_on_the_results": {"remarks": ["1 of the 6 melts showed Bragg peaks at first, and ended amorphous only when cooled again, faster."]}, "run_times": ["r²SCAN+rVV10 relaxation, perturbation theory with a field and Allen–Feldman sums in our DFT code (99 atoms): 847 s on 16 vCPUs (AMD EPYC)."]}